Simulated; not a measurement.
{"formula": "Ba4AsS2Br", "space_group": "P2/m", "property": "Bader charges", "method": {"name": "r²SCAN+rVV10, with Bader's analysis of the density", "program": "our DFT code", "known_error": "In our tests on over 100 crystals, our DFT code's and VASP's mean charges of an element differed by 0.01 e in the median, and by about 0.3 e at most, in perchlorates, where our DFT code's match a calculation with all the electrons."}, "notes": ["A Bader charge is not an oxidation state: in a salt it's usually smaller, and in an alloy it also counts how the atoms share the space.", "Our own script averages the atoms' charges, and gives any maximum of the density on a bond between two like atoms of a non-metal or metalloid to those atoms."], "caution": "The crystal's structure or ground state is in some doubt; see the notes after the results.", "structure": {"cell": {"a": 7.989, "b": 4.633, "c": 7.975, "beta": 108.92}, "sites": [["Ba", "2m", 0.2676, 0, 0.7694], ["Ba", "2n", 0.2561, 0.5, 0.2425], ["As", "1a", 0, 0, 0], ["S", "1e", 0.5, 0.5, 0], ["S", "1g", 0.5, 0, 0.5], ["Br", "1f", 0, 0.5, 0.5]], "relaxed_in": "r²SCAN+rVV10", "starting_structure": "a calculated one from the Alexandria database"}, "values": {"mean_charges_e": {"Ba": 1.41, "As": -1.86, "S": -1.48, "Br": -0.83}, "mean_basin_volumes_Å3": {"Ba": 28.8, "As": 47.0, "S": 38.6, "Br": 39.9}}, "ground_state": {"method": "r²SCAN+rVV10", "program": "our DFT code", "energy_above_hull_meV_per_atom": 34, "magnetic_order": "none"}, "notes_on_the_results": {"notes": ["The remaining notes are on the crystal's structure and ground state.", "At its size, the gap in r²SCAN+rVV10 is typically 20 to 40% too narrow, by our tests, and can be under half the real one."]}, "run_times": {"this_property": ["Our DFT code, r²SCAN+rVV10 single point with Bader charges (8 atoms, 128 k-points): 50 s on 4 vCPUs (Intel Xeon)."]}}